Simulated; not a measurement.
{"formula": "CrTiVTe4", "space_group": "Cm", "property": "relaxed structure and formation energy", "method": {"name": "r²SCAN", "program": "dft", "known_error": "On magnetic metals in our tests, it missed measured formation enthalpies by 0.08 eV per atom and volumes by 2% on average. Its competing phases and elements may have used any of our builds. Put on one zero, their energies agreed within 0.13 meV per atom in nine of ten, but about one magnetic run in fifty ended in another state."}, "notes": ["A learned potential took the relaxation's first steps, and DFT finished it. No distortion of lower symmetry was looked for, except any that an order of spins or orbitals brings, so the crystal may be unstable against one.", "The values with spin–orbit coupling rest on a further run, with no atom moved and the spins started along c. All the others leave it out.", "The hull is built from a list of measured and predicted phases of these elements, in the same method. Most of those were relaxed by a learned potential and then loosely by DFT, which in a few left the potential's cell as it was.", "In our tests the cohesive energies of 22 transition metals missed by 0.4 eV per atom on average, and a compound carries its elements' errors in proportion.", "A label such as Te1 counts that element's sites, in the structure's order.", "Our list of phases has no other structure of this formula, so none was compared.", "r²SCAN can give a metal moments that are too large, or that the real one lacks, and can choose the wrong order."], "caution": "Some of these results are doubtful; see the notes after them.", "structure": {"cell": {"a": 14.322, "b": 4.009, "c": 7.003, "beta": 118.08}, "sites": [["Cr", "2a", 0, 0, 0], ["Ti", "2a", 0.4854, 0, 0.4496], ["V", "2a", 0.7372, 0, 0.7216], ["Te", "2a", 0.1091, 0, 0.7552], ["Te", "2a", 0.3698, 0, 0.6913], ["Te", "2a", 0.6218, 0, 0.268], ["Te", "2a", 0.8608, 0, 0.1694]], "relaxed_in": "r²SCAN", "before_relaxation": {"source": "a calculated one, made by putting other elements into a structure from the Materials Project or the Crystallography Open Database and relaxing it with the learned potential PET-OMat", "space_group": "Cm", "cell": {"a": 14.224, "b": 3.922, "c": 6.92, "beta": 117.59}, "sites": [["Cr", "2a", 0, 0, 0], ["Ti", "2a", 0.4918, 0, 0.4224], ["V", "2a", 0.7414, 0, 0.7051], ["Te", "2a", 0.1101, 0, 0.7441], ["Te", "2a", 0.3778, 0, 0.6846], ["Te", "2a", 0.6319, 0, 0.2554], ["Te", "2a", 0.8565, 0, 0.1565]]}}, "values": {"formation_energy_eV_per_atom": -0.642, "energy_above_hull_meV_per_atom": 22, "cohesive_energy_eV_per_atom": 3.77, "band_gap_eV": 0.0, "states_at_fermi_level_per_eV_per_atom": 0.25, "unenhanced_sommerfeld_coefficient_mJ_per_K2_per_mol_of_atoms": 0.59, "density_g_per_cm3": 6.19, "volume_Å3_per_atom": 25.34, "magnetic_order": "ferromagnetic", "kind_of_order_is_decided_in_this_method": true, "net_moment_μB_per_formula_unit": 7.0, "formation_energy_with_spin_orbit_eV_per_atom": -0.634, "band_gap_with_spin_orbit_eV": 0.0, "states_at_fermi_level_with_spin_orbit_per_eV_per_atom": 0.27, "dimensions_of_bonding": 3, "is_polar": true, "nearest_neighbours_Å": {"Cr–Te": 2.74, "V–Te": 2.78, "Ti–Te": 2.79}, "neighbours": {"Cr": "6 Te at 2.74 to 2.89 Å [CrTe₆ octahedron, angles 84 to 94°]", "Ti": "6 Te (3 at 2.79, 2 at 2.86 and 1 at 2.87 Å) and 1 V at 3.19 Å [TiTe₆ octahedron, angles 83 to 93°]", "V": "6 Te at 2.78 to 2.84 Å and 1 Ti at 3.19 Å [VTe₆ octahedron]", "Te1": "2 V at 2.80 Å, 1 Cr at 2.81 Å and 2 Ti at 2.86 Å", "Te2": "2 V at 2.84 Å, 1 Ti at 2.87 Å and 2 Cr at 2.89 Å", "Te3": "2 Cr at 2.74 Å, 1 Ti at 2.79 Å and 1 V at 2.81 Å", "Te4": "1 Cr at 2.76 Å, 1 V at 2.78 Å and 2 Ti at 2.79 Å"}, "shortest_distances_of_other_pairs_Å": {"Cr–V": 3.33, "Cr–Ti": 3.82}, "lowest_mixture_of_other_formulas": [{"formula": "Cr2TiTe4", "space_group": "C2/m", "share_of_atoms": 0.5, "formation_energy_eV_per_atom": -0.611, "structure_is_from": "the Materials Project"}, {"formula": "VTe", "space_group": "P6_3/mmc", "share_of_atoms": 0.286, "formation_energy_eV_per_atom": -0.635, "structure_is_from": "the Materials Project"}, {"formula": "TiTe2", "space_group": "P-3m1", "share_of_atoms": 0.214, "formation_energy_eV_per_atom": -0.826, "structure_is_from": "the Materials Project"}], "energy_above_that_mixture_meV_per_atom": 22}, "notes_on_the_results": {"notes": ["The states at the Fermi level are averaged over about 0.1 eV. Its bands overlap so little that this average may be what gives it most of them, so they and the Sommerfeld coefficient are only rough.", "Through its 6 Te, Cr shares a face with 1 V, edges with 2 Cr and 4 Ti, and corners with 6 V. Through its 6 Te, Ti shares a face with 1 V, edges with 4 Cr and 2 Ti, and corners with 6 V. Through its 6 Te, V shares faces with 1 Cr and 1 Ti, edges with 2 V, and corners with 6 Cr and 6 Ti.", "The formation energy is relative to antiferromagnetic bcc Cr, ω-Ti (lower in r²SCAN than its usual form), bcc V and trigonal Te.", "It has no gap, as the valence and conduction bands overlap, by at least 0.16 eV.", "With spin–orbit coupling it has no gap, as the valence and conduction bands, of both spins together, overlap by at least 0.28 eV. Without it there is none, as they overlap by at least 0.16 eV. The two overlaps come from different k-points, so a change in them needn't all be the coupling's."]}, "run_times": {"relaxation_and_ground_state": ["The learned potential PET-OMat, first guess at the structure, which DFT may not use (7 atoms): 9 s on 4 vCPUs (AMD EPYC).", "r²SCAN single point (7 atoms, 60 k-points, spin-polarised): 18 s on 4 vCPUs (AMD EPYC).", "r²SCAN single point, 34 runs (spin-polarised): from 12 s (7 atoms, 240 k-points, light settings) to 1.9 min (28 atoms, 72 k-points, light settings) on 16 vCPUs (AMD EPYC), summing to 19 min.", "r²SCAN relaxation, 7 runs (spin-polarised): from 36 s (7 atoms, 240 k-points, 7 steps) to 83 s (7 atoms, 640 k-points, 6 steps) on 16 vCPUs (AMD EPYC), summing to 6.5 min.", "r²SCAN single point with band energies, 4 runs (7 atoms, 640 k-points, spin-polarised): from 34 s (bands at 10 k-points) to 52 s (bands at 372 k-points) on 16 vCPUs (AMD EPYC), summing to 2.7 min.", "r²SCAN single point with density of states (7 atoms, 108 k-points, 864-point k-mesh for the density of states, spin-polarised): 19 s on 16 vCPUs (AMD EPYC).", "r²SCAN+SOC single point with density of states (7 atoms, 108 k-points, 864-point k-mesh for the density of states): 81 s on 16 vCPUs (AMD EPYC).", "r²SCAN+SOC single point with band energies (7 atoms, 108 k-points, bands at 17 k-points): 30 s on 16 vCPUs (AMD EPYC).", "Together these used 8.1 vCPU-hours."]}}